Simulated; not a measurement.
{"formula": "Hf3SnO8", "space_group": "P2", "property": "point defect", "of": {"defect": "Sb on Sn's site"}, "method": {"name": "HSE06 supercell at one k-point, with the atoms held where r²SCAN left them after a search in PBEsol, and corrected for its size", "program": "VASP 6.6.1, with our DFT code for the band gap and the permittivities, and pydefect 0.10.1 for the correction", "known_error": "Twenty donors' levels were 0.13 eV from measured ones on average, but the eight deeper than 0.1 eV were 0.3 off and the worst 1.2."}, "notes": ["Charges from +1 to −1 were calculated, in a supercell of 96 atoms whose images lie 11.3 Å apart. There, at one mean-value k-point, away from Γ, VASP relaxed eleven defect structures with PBEsol, and then, with r²SCAN, the best at each charge that the defect held. A relaxation stops, often at its first step in the second functional, once it is predicted to gain under 4 meV more in the first or 8 meV in the second, and that gain is counted. One that runs out of steps may have up to 50 meV left. The size correction (after Kumagai and Oba) uses a static permittivity of 17 to 21 by axis.", "VASP then ran HSE06 on three of the defect's structures and on the perfect cell, with the atoms held. Those are the states that were stable in r²SCAN or might become so, and the hybrid hasn't tested any other charge. The valence-band top is the perfect cell's highest level, moved by r²SCAN's step from its k-point to the true top, and the gap of 5.5 eV is HSE06's by our DFT code. These values leave out spin–orbit coupling, which hardly changes the ground state's gap.", "Only the nearest neighbours are listed, so longer bonds may be left out.", "The remaining notes are on the crystal's structure and ground state.", "The gap in r²SCAN is typically 20 to 30% too narrow, by our tests."], "caution": "Some of these results are doubtful; see the notes after them.", "structure": {"cell": {"a": 4.882, "b": 5.728, "c": 5.217, "beta": 90.51}, "sites": [["Hf", "1a", 0, 0, 0], ["Hf", "1b", 0, 0.6424, 0.5], ["Hf", "1c", 0.5, 0.4998, 0], ["Sn", "1d", 0.5, 0.1474, 0.5], ["O", "2e", 0.2208, 0.7115, 0.83], ["O", "2e", 0.231, 0.9239, 0.329], ["O", "2e", 0.2729, 0.4225, 0.3251], ["O", "2e", 0.2752, 0.2105, 0.8249]], "relaxed_in": "r²SCAN", "starting_structure": "a calculated one from the Materials Project"}, "values": {"host_band_gap_eV": 5.51, "stable_charges": [1, -1], "transition_levels": [{"charges": "+1/-1", "above_valence_band_eV": 3.88, "below_conduction_band_eV": 1.63}]}, "ground_state": {"method": "r²SCAN", "program": "our DFT code", "energy_above_hull_meV_per_atom": 34, "magnetic_order": "none"}, "notes_on_the_results": {"notes": ["As the Fermi level rises through the gap, the defect's charge goes from +1 to −1. (+1/−1) lies 3.88 eV above the valence-band top and 1.63 eV below the conduction-band bottom. It takes more than one electron at once (negative U), and there the charge 0 lies 0.38 eV higher.", "Counting from the valence-band top, the study from r²SCAN's energies, in the same gap, has (+1/−1) at 3.86 eV.", "At a charge of +1, it has 6 O at 1.99 to 2.05 Å, where Sn had 6 O at 2.03 to 2.13 Å. At a charge of −1, it has 6 O at 2.18 to 2.28 Å, where Sn had 6 O at 2.03 to 2.13 Å.", "HSE06 often makes so wide a gap too narrow, by a few tenths of an eV or, in the widest, by over 2 eV, so levels may lie further from one edge or both than is given, and one just inside the true gap may be missed."]}, "run_times": {"this_property": ["Our DFT code, r²SCAN single point (12 atoms, 72 k-points): 16 s on 4 vCPUs (Intel Xeon Platinum 8488C).", "Our DFT code, HSE06 single point with band energies (12 atoms, 36 k-points, bands at 2 k-points): 48 s on 16 vCPUs (AMD EPYC).", "Our DFT code, r²SCAN single point with band energies (12 atoms, 128 k-points, bands at 4 k-points): 18 s on 4 vCPUs (Intel Xeon 6975P-C).", "Our DFT code, r²SCAN DFPT Γ-point phonons, permittivity and Born charges with their ground state (12 atoms, 72 k-points, further k-points of its own for the field's response): 28 s on 16 vCPUs (AMD EPYC).", "pydefect, finite-size charge corrections, 12 runs: 2 to 4 s each on 4 vCPUs, summing to 26 s.", "Its runs, timed or not, include those on the perfect crystal, and the semilocal search for the defect's structures."]}}